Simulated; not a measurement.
{"material": "amorphous Al₀.₅La₀.₅O₁.₂₉N₀.₁₄ on 4H-SiC", "family": "amorphous insulators on GaN and silicon carbide", "design": {"channel": "4H-SiC", "host": "Al", "guest": "La", "share": 0.5, "nitrogen": 0.1}, "what": "one periodic stack of amorphous Al₀.₅La₀.₅O₁.₂₉N₀.₁₄ and 4H-SiC(0001), with two interfaces", "formula": "Al20La20C120H24N6O63Si120", "method": "Quenched from the melt with the learned potential PET-MAD, and partly relaxed in r²SCAN with the channel's inner planes held. The barriers use this stack's line-up, HSE06 edges for the channel, and dielectric-dependent PBE0 edges for the vibrating glass. The channel is two mirrored halves, whose backs are capped with hydrogen and face each other across a gap.", "check_against_measurements": {"summary": "Barriers for holes were compared with 18 photoemission values from three groups, mostly of simple oxides on GaN. A change of insulator within one group's values was 0.63 eV off, against 1.03 eV for predicting no change, but among the metal oxides alone it was hardly better than predicting no change. Barriers for electrons failed the same check (1.6 eV off, no better than no change), and oxynitrides, the interface's own dipole and the other properties are unchecked.", "properties": {"barrier for holes": {"bar": "missed, with an error in a change of 0.63 eV, where 0.5 was allowed and predicting no change gives 1.03", "least_change_taken_as_resolved": "0.65 eV"}}, "failed": {"barrier for electrons": "an error in a change of 1.63 eV, against a bar of 0.50 and 1.60 for predicting no change"}}, "known_limit": "Against 12 measured cases on GaN and SiC, ten of this method's conduction edges were within about 0.8 eV, as often high as low. MgO's was about 3 eV too low, and that of an oxide of Al and Ti 1.5 eV too high. So a change in the barrier for electrons between insulators was no better than predicting none.", "caveats": ["By our own rule, a cell is partly crystallised if its cations' strongest Bragg peak is over half a perfect crystal's. Glassy ones have 0.15 to 0.4 of it, and some lie between.", "The hybrid's gaps of these glasses can miss those of real films by about 2 eV either way. Silica's is 9.9 eV against a measured 8.9 (Afanas'ev and Stesmans, 2000), and MgO's barriers on GaN are 2.3 eV for holes and 0.1 for electrons, against a measured 1.2 and 2.8 (Supardan and colleagues, 2019)."], "against_photoemission": "This very pair wasn't compared. In the check's Al₂O₃ on 4H-SiC, the insulator's conduction edge over the channel's valence edge is 0.82 eV below one group's measured value, and the barrier for holes is 0.71 eV above one group's measured value. In the check's Al₂Hf₂O₇ on 4H-SiC, the insulator's conduction edge over the channel's valence edge is 0.24 eV below one group's measured value, and the barrier for holes is 1.01 eV above one group's measured value. Nitrogen moves the valence edge, and this design may miss by another amount.", "quench_ps": 13.8, "partly_crystallised": false, "strongest_bragg_peak_of_the_cations": 0.213, "barriers_ev": {"electrons": 1.635, "holes": 0.384}, "r2scan_gap_at_one_k_point_ev": 0.788, "largest_force_left_ev_angstrom": 0.186, "structure_from_learned_potential": {"lattice_angstrom": [[9.228, 5.328, 0.0], [-9.228, 5.328, 0.0], [0.0, 0.0, 45.746]], "sites_fractional": [["Si", 0.0014, 0.5046, 0.5991], ["Si", 0.1631, 0.8325, 0.5994], ["Si", 0.0015, 0.0002, 0.5974], ["Si", 0.1734, 0.3354, 0.5982], ["Si", 0.3306, 0.6644, 0.6004], ["Si", 0.3365, 0.1677, 0.6005], ["Si", 0.4977, 0.502, 0.6005], ["Si", 0.6666, 0.8351, 0.5984], ["Si", 0.5016, 0.0043, 0.5987], ["Si", 0.6724, 0.3396, 0.6005], ["Si", 0.8369, 0.6721, 0.5983], ["Si", 0.8359, 0.1665, 0.6009], ["C", 0.1673, 0.6677, 0.5853], ["C", 0.3332, 0.0003, 0.586], ["C", 0.1704, 0.1671, 0.5852], ["C", 0.3352, 0.5028, 0.5844], ["C", 0.4983, 0.8345, 0.586], ["C", 0.502, 0.336, 0.5866], ["C", 0.6664, 0.6678, 0.5859], ["C", 0.8341, 0.0017, 0.5852], ["C", 0.67, 0.1694, 0.5855], ["C", 0.8357, 0.5037, 0.5849], ["C", 0.0011, 0.836, 0.5837], ["C", 0.002, 0.3349, 0.5867], ["Si", 0.1667, 0.6665, 0.5442], ["Si", 0.3334, 0.0002, 0.5444], ["Si", 0.1674, 0.1662, 0.5439], ["Si", 0.3338, 0.5006, 0.5439], ["Si", 0.4992, 0.8334, 0.5444], ["Si", 0.5003, 0.3338, 0.5449], ["Si", 0.6662, 0.6664, 0.5443], ["Si", 0.8336, 0.0004, 0.5439], ["Si", 0.6674, 0.1672, 0.5444], ["Si", 0.8335, 0.5003, 0.5441], ["Si", 0.0002, 0.8339, 0.5434], ["Si", 0.9999, 0.3336, 0.5446], ["C", 0.1667, 0.5, 0.5304], ["C", 0.3333, 0.8333, 0.5304], ["C", 0.1667, 1.0, 0.5304], ["C", 0.3333, 0.3333, 0.5304], ["C", 0.5, 0.6667, 0.5304], ["C", 0.5, 0.1667, 0.5304], ["C", 0.6667, 0.5, 0.5304], ["C", 0.8333, 0.8333, 0.5304], ["C", 0.6667, 1.0, 0.5304], ["C", 0.8333, 0.3333, 0.5304], ["C", 0.0, 0.6667, 0.5304], ["C", 0.0, 0.1667, 0.5304], ["Si", 0.1667, 0.5, 0.489], ["Si", 0.3333, 0.8333, 0.489], ["Si", 0.1667, 1.0, 0.489], ["Si", 0.3333, 0.3333, 0.489], ["Si", 0.5, 0.6667, 0.489], ["Si", 0.5, 0.1667, 0.489], ["Si", 0.6667, 0.5, 0.489], ["Si", 0.8333, 0.8333, 0.489], ["Si", 0.6667, 1.0, 0.489], ["Si", 0.8333, 0.3333, 0.489], ["Si", 0.0, 0.6667, 0.489], ["Si", 0.0, 0.1667, 0.489], ["C", 0.1667, 0.6667, 0.4752], ["C", 0.3333, 0.0, 0.4752], ["C", 0.1667, 0.1667, 0.4752], ["C", 0.3333, 0.5, 0.4752], ["C", 0.5, 0.8333, 0.4752], ["C", 0.5, 0.3333, 0.4752], ["C", 0.6667, 0.6667, 0.4752], ["C", 0.8333, 0.0, 0.4752], ["C", 0.6667, 0.1667, 0.4752], ["C", 0.8333, 0.5, 0.4752], ["C", 0.0, 0.8333, 0.4752], ["C", 0.0, 0.3333, 0.4752], ["Si", 0.1667, 0.6667, 0.4339], ["Si", 0.3333, 0.0, 0.4339], ["Si", 0.1667, 0.1667, 0.4339], ["Si", 0.3333, 0.5, 0.4339], ["Si", 0.5, 0.8333, 0.4339], ["Si", 0.5, 0.3333, 0.4339], ["Si", 0.6667, 0.6667, 0.4339], ["Si", 0.8333, 0.0, 0.4339], ["Si", 0.6667, 0.1667, 0.4339], ["Si", 0.8333, 0.5, 0.4339], ["Si", 0.0, 0.8333, 0.4339], ["Si", 0.0, 0.3333, 0.4339], ["C", 1.0, 0.5, 0.4203], ["C", 0.1667, 0.8333, 0.4203], ["C", 0.0, 0.0, 0.4203], ["C", 0.1667, 0.3333, 0.4203], ["C", 0.3333, 0.6667, 0.4203], ["C", 0.3333, 0.1667, 0.4203], ["C", 0.5, 0.5, 0.4203], ["C", 0.6667, 0.8333, 0.4203], ["C", 0.5, 1.0, 0.4203], ["C", 0.6667, 0.3333, 0.4203], ["C", 0.8333, 0.6667, 0.4203], ["C", 0.8333, 0.1667, 0.4203], ["Si", 1.0, 0.5, 0.3789], ["Si", 0.1667, 0.8333, 0.3789], ["Si", 0.0, 0.0, 0.3789], ["Si", 0.1667, 0.3333, 0.3789], ["Si", 0.3333, 0.6667, 0.3789], ["Si", 0.3333, 0.1667, 0.3789], ["Si", 0.5, 0.5, 0.3789], ["Si", 0.6667, 0.8333, 0.3789], ["Si", 0.5, 1.0, 0.3789], ["Si", 0.6667, 0.3333, 0.3789], ["Si", 0.8333, 0.6667, 0.3789], ["Si", 0.8333, 0.1667, 0.3789], ["C", 0.1667, 0.6667, 0.3651], ["C", 0.3333, 0.0, 0.3651], ["C", 0.1667, 0.1667, 0.3651], ["C", 0.3333, 0.5, 0.3651], ["C", 0.5, 0.8333, 0.3651], ["C", 0.5, 0.3333, 0.3651], ["C", 0.6667, 0.6667, 0.3651], ["C", 0.8333, 0.0, 0.3651], ["C", 0.6667, 0.1667, 0.3651], ["C", 0.8333, 0.5, 0.3651], ["C", 0.0, 0.8333, 0.3651], ["C", 0.0, 0.3333, 0.3651], ["H", 0.1667, 0.6667, 0.3417], ["H", 0.3333, 0.0, 0.3417], ["H", 0.1667, 0.1667, 0.3417], ["H", 0.3333, 0.5, 0.3417], ["H", 0.5, 0.8333, 0.3417], ["H", 0.5, 0.3333, 0.3417], ["H", 0.6667, 0.6667, 0.3417], ["H", 0.8333, 0.0, 0.3417], ["H", 0.6667, 0.1667, 0.3417], ["H", 0.8333, 0.5, 0.3417], ["H", 0.0, 0.8333, 0.3417], ["H", 0.0, 0.3333, 0.3417], ["Si", 0.0008, 0.5072, 0.0015], ["Si", 0.1681, 0.8353, 0.003], ["Si", 0.0039, 0.0033, 0.9976], ["Si", 0.1657, 0.3374, 0.9987], ["Si", 0.3322, 0.6683, 0.9995], ["Si", 0.3379, 0.1657, 0.9995], ["Si", 0.4958, 0.4968, 0.998], ["Si", 0.6654, 0.8345, 0.9969], ["Si", 0.4978, 0.9995, 0.0011], ["Si", 0.668, 0.3332, 0.9997], ["Si", 0.8297, 0.6652, 0.9993], ["Si", 0.8354, 0.171, 0.0007], ["C", 0.1681, 0.6693, 0.015], ["C", 0.3334, 0.0014, 0.0153], ["C", 0.1696, 0.1698, 0.0119], ["C", 0.332, 0.5007, 0.013], ["C", 0.5008, 0.8338, 0.0133], ["C", 0.5008, 0.3338, 0.0135], ["C", 0.6635, 0.667, 0.0122], ["C", 0.8347, 0.0008, 0.012], ["C", 0.6667, 0.1662, 0.0142], ["C", 0.8318, 0.5015, 0.014], ["C", 0.9976, 0.8345, 0.0132], ["C", 0.0014, 0.3376, 0.0144], ["Si", 0.1672, 0.6673, 0.0557], ["Si", 0.3332, 0.0002, 0.0558], ["Si", 0.1672, 0.1674, 0.0542], ["Si", 0.3331, 0.4999, 0.0545], ["Si", 0.5007, 0.8332, 0.0546], ["Si", 0.5001, 0.3336, 0.0547], ["Si", 0.6657, 0.6668, 0.0541], ["Si", 0.8334, 0.9995, 0.0541], ["Si", 0.6667, 0.1667, 0.0552], ["Si", 0.8325, 0.5001, 0.0551], ["Si", 0.9997, 0.8337, 0.0548], ["Si", 0.0006, 0.3341, 0.0552], ["C", 0.1667, 0.5, 0.0687], ["C", 0.3333, 0.8333, 0.0687], ["C", 0.1667, 1.0, 0.0687], ["C", 0.3333, 0.3333, 0.0687], ["C", 0.5, 0.6667, 0.0687], ["C", 0.5, 0.1667, 0.0687], ["C", 0.6667, 0.5, 0.0687], ["C", 0.8333, 0.8333, 0.0687], ["C", 0.6667, 1.0, 0.0687], ["C", 0.8333, 0.3333, 0.0687], ["C", 0.0, 0.6667, 0.0687], ["C", 0.0, 0.1667, 0.0687], ["Si", 0.1667, 0.5, 0.1101], ["Si", 0.3333, 0.8333, 0.1101], ["Si", 0.1667, 1.0, 0.1101], ["Si", 0.3333, 0.3333, 0.1101], ["Si", 0.5, 0.6667, 0.1101], ["Si", 0.5, 0.1667, 0.1101], ["Si", 0.6667, 0.5, 0.1101], ["Si", 0.8333, 0.8333, 0.1101], ["Si", 0.6667, 1.0, 0.1101], ["Si", 0.8333, 0.3333, 0.1101], ["Si", 0.0, 0.6667, 0.1101], ["Si", 0.0, 0.1667, 0.1101], ["C", 0.1667, 0.6667, 0.1239], ["C", 0.3333, 0.0, 0.1239], ["C", 0.1667, 0.1667, 0.1239], ["C", 0.3333, 0.5, 0.1239], ["C", 0.5, 0.8333, 0.1239], ["C", 0.5, 0.3333, 0.1239], ["C", 0.6667, 0.6667, 0.1239], ["C", 0.8333, 0.0, 0.1239], ["C", 0.6667, 0.1667, 0.1239], ["C", 0.8333, 0.5, 0.1239], ["C", 0.0, 0.8333, 0.1239], ["C", 0.0, 0.3333, 0.1239], ["Si", 0.1667, 0.6667, 0.1651], ["Si", 0.3333, 0.0, 0.1651], ["Si", 0.1667, 0.1667, 0.1651], ["Si", 0.3333, 0.5, 0.1651], ["Si", 0.5, 0.8333, 0.1651], ["Si", 0.5, 0.3333, 0.1651], ["Si", 0.6667, 0.6667, 0.1651], ["Si", 0.8333, 0.0, 0.1651], ["Si", 0.6667, 0.1667, 0.1651], ["Si", 0.8333, 0.5, 0.1651], ["Si", 0.0, 0.8333, 0.1651], ["Si", 0.0, 0.3333, 0.1651], ["C", 1.0, 0.5, 0.1788], ["C", 0.1667, 0.8333, 0.1788], ["C", 0.0, 0.0, 0.1788], ["C", 0.1667, 0.3333, 0.1788], ["C", 0.3333, 0.6667, 0.1788], ["C", 0.3333, 0.1667, 0.1788], ["C", 0.5, 0.5, 0.1788], ["C", 0.6667, 0.8333, 0.1788], ["C", 0.5, 1.0, 0.1788], ["C", 0.6667, 0.3333, 0.1788], ["C", 0.8333, 0.6667, 0.1788], ["C", 0.8333, 0.1667, 0.1788], ["Si", 1.0, 0.5, 0.2202], ["Si", 0.1667, 0.8333, 0.2202], ["Si", 0.0, 0.0, 0.2202], ["Si", 0.1667, 0.3333, 0.2202], ["Si", 0.3333, 0.6667, 0.2202], ["Si", 0.3333, 0.1667, 0.2202], ["Si", 0.5, 0.5, 0.2202], ["Si", 0.6667, 0.8333, 0.2202], ["Si", 0.5, 1.0, 0.2202], ["Si", 0.6667, 0.3333, 0.2202], ["Si", 0.8333, 0.6667, 0.2202], ["Si", 0.8333, 0.1667, 0.2202], ["C", 0.1667, 0.6667, 0.2339], ["C", 0.3333, 0.0, 0.2339], ["C", 0.1667, 0.1667, 0.2339], ["C", 0.3333, 0.5, 0.2339], ["C", 0.5, 0.8333, 0.2339], ["C", 0.5, 0.3333, 0.2339], ["C", 0.6667, 0.6667, 0.2339], ["C", 0.8333, 0.0, 0.2339], ["C", 0.6667, 0.1667, 0.2339], ["C", 0.8333, 0.5, 0.2339], ["C", 0.0, 0.8333, 0.2339], ["C", 0.0, 0.3333, 0.2339], ["H", 0.1667, 0.6667, 0.2573], ["H", 0.3333, 0.0, 0.2573], ["H", 0.1667, 0.1667, 0.2573], ["H", 0.3333, 0.5, 0.2573], ["H", 0.5, 0.8333, 0.2573], ["H", 0.5, 0.3333, 0.2573], ["H", 0.6667, 0.6667, 0.2573], ["H", 0.8333, 0.0, 0.2573], ["H", 0.6667, 0.1667, 0.2573], ["H", 0.8333, 0.5, 0.2573], ["H", 0.0, 0.8333, 0.2573], ["H", 0.0, 0.3333, 0.2573], ["O", 0.1885, 0.9859, 0.9019], ["O", 0.6281, 0.1144, 0.7511], ["La", 0.4365, 0.1571, 0.7347], ["O", 0.4765, 0.619, 0.8974], ["La", 0.2389, 0.2458, 0.8073], ["O", 0.1298, 0.5326, 0.7324], ["O", 0.6661, 0.3205, 0.9645], ["O", 0.1182, 0.7305, 0.6862], ["O", 0.6017, 0.4639, 0.7128], ["O", 0.0837, 0.4526, 0.7924], ["O", 0.2159, 0.0634, 0.8395], ["Al", 0.0757, 0.5763, 0.7664], ["O", 0.1458, 0.9579, 0.7804], ["N", 0.7714, 0.5391, 0.8195], ["La", 0.9322, 0.2792, 0.8257], ["La", 0.4298, 0.498, 0.7339], ["O", 0.8508, 0.6843, 0.6334], ["La", 0.733, 0.2897, 0.8892], ["O", 0.4857, 0.5124, 0.6359], ["Al", 0.2629, 0.5842, 0.8105], ["O", 0.8416, 0.5935, 0.6826], ["O", 0.4776, 0.2868, 0.8308], ["Al", 0.0335, 0.3925, 0.7073], ["N", 0.9402, 0.6353, 0.7608], ["O", 0.8631, 0.9131, 0.6891], ["O", 0.3502, 0.1634, 0.6363], ["Al", 0.8462, 0.3336, 0.6516], ["O", 0.4163, 0.5824, 0.7936], ["O", 0.4111, 0.0215, 0.7974], ["Al", 0.5329, 0.1708, 0.9441], ["O", 0.6948, 0.6862, 0.7738], ["Al", 0.7598, 0.5565, 0.777], ["La", 0.9222, 0.8706, 0.7963], ["Al", 0.561, 0.7403, 0.7777], ["O", 0.521, 0.752, 0.7406], ["O", 0.0069, 0.5153, 0.966], ["La", 0.74, 0.9968, 0.7273], ["Al", 0.2617, 0.8865, 0.7757], ["O", 0.5161, 0.2803, 0.9148], ["La", 0.1933, 0.5296, 0.8801], ["O", 0.5144, 0.0207, 0.6357], ["La", 0.6534, 0.5945, 0.9254], ["O", 0.9937, 0.1001, 0.8186], ["O", 0.8642, 0.8398, 0.9108], ["La", 0.2796, 0.2404, 0.925], ["O", 0.3543, 0.1532, 0.964], ["O", 0.237, 0.7536, 0.9021], ["O", 0.8551, 0.1949, 0.9652], ["Al", 0.5112, 0.1836, 0.652], ["O", 0.3255, 0.6748, 0.9644], ["O", 0.1977, 0.3346, 0.6329], ["O", 0.0765, 0.174, 0.8992], ["La", 0.5855, 0.9162, 0.8467], ["Al", 0.8942, 0.5917, 0.8526], ["Al", 0.643, 0.3414, 0.8112], ["O", 0.6143, 0.0904, 0.9194], ["O", 0.5562, 0.2215, 0.6889], ["Al", 0.2249, 0.8771, 0.8769], ["O", 0.7869, 0.0852, 0.8727], ["O", 0.4843, 0.0035, 0.9658], ["O", 0.138, 0.814, 0.6337], ["La", 0.8475, 0.0523, 0.9237], ["O", 0.9874, 0.2134, 0.7186], ["O", 0.4287, 0.5876, 0.6873], ["Al", 0.6599, 0.995, 0.6519], ["O", 0.0453, 0.7701, 0.8595], ["La", 0.4583, 0.8229, 0.9295], ["O", 0.9402, 0.9929, 0.7527], ["Al", 0.0918, 0.1457, 0.737], ["O", 0.2332, 0.7153, 0.7868], ["O", 0.8593, 0.3579, 0.6906], ["O", 0.7303, 0.7987, 0.8416], ["La", 0.0563, 0.1333, 0.6687], ["Al", 0.3912, 0.0909, 0.8333], ["La", 0.3354, 0.7628, 0.7019], ["O", 0.1699, 0.094, 0.7084], ["O", 0.6656, 0.8496, 0.634], ["Al", 0.5951, 0.0681, 0.7877], ["O", 0.661, 0.8391, 0.9608], ["Al", 0.313, 0.4972, 0.6559], ["O", 0.1481, 0.34, 0.9625], ["La", 0.0454, 0.8187, 0.9367], ["O", 0.9858, 0.5046, 0.6358], ["O", 0.4832, 0.4828, 0.9627], ["La", 0.5769, 0.5659, 0.8471], ["La", 0.0313, 0.8194, 0.722], ["O", 0.958, 0.4665, 0.8587], ["O", 0.9572, 0.3505, 0.9138], ["O", 0.5939, 0.9396, 0.6865], ["La", 0.9956, 0.9824, 0.8668], ["O", 0.3197, 0.6459, 0.6357], ["N", 0.6793, 0.1918, 0.8188], ["La", 0.6808, 0.6844, 0.6713], ["O", 0.8316, 0.6645, 0.9637], ["O", 0.2104, 0.4116, 0.8375], ["Al", 0.7148, 0.4125, 0.6935], ["O", 0.2512, 0.2712, 0.7554], ["O", 0.1535, 0.4048, 0.68], ["Al", 0.9984, 0.3639, 0.9503], ["O", 0.749, 0.5376, 0.8801], ["N", 0.2934, 0.9069, 0.7358], ["O", 0.6194, 0.9136, 0.7934], ["N", 0.833, 0.161, 0.6392], ["O", 0.6071, 0.3738, 0.7742], ["N", 0.6811, 0.3338, 0.6378], ["Al", 0.9965, 0.6716, 0.6559], ["O", 0.3455, 0.692, 0.843], ["O", 0.0175, 0.0049, 0.9618], ["O", 0.402, 0.9823, 0.8608]]}, "structure_after_r2scan": {"lattice_angstrom": [[9.228, 5.328, 0.0], [-9.228, 5.328, 0.0], [0.0, 0.0, 45.746]], "sites_fractional": [["Si", 0.9992, 0.5029, 0.5991], ["Si", 0.1627, 0.8304, 0.5995], ["Si", 0.9984, 0.9968, 0.5901], ["Si", 0.1707, 0.3348, 0.5979], ["Si", 0.3278, 0.6615, 0.6], ["Si", 0.3373, 0.1653, 0.6008], ["Si", 0.4956, 0.4993, 0.6005], ["Si", 0.6631, 0.8297, 0.5985], ["Si", 0.5003, 0.0007, 0.5987], ["Si", 0.6701, 0.3361, 0.6006], ["Si", 0.8315, 0.6676, 0.5987], ["Si", 0.8344, 0.1662, 0.6008], ["C", 0.1654, 0.6662, 0.5853], ["C", 0.332, 0.9979, 0.5861], ["C", 0.1682, 0.1642, 0.5857], ["C", 0.3333, 0.5004, 0.5841], ["C", 0.4967, 0.8316, 0.586], ["C", 0.5001, 0.3338, 0.5866], ["C", 0.6641, 0.665, 0.5857], ["C", 0.8316, 0.9991, 0.5851], ["C", 0.668, 0.1666, 0.5853], ["C", 0.8335, 0.5018, 0.585], ["C", 0.9986, 0.8317, 0.5837], ["C", 0.0004, 0.3338, 0.5865], ["Si", 0.1667, 0.6663, 0.5443], ["Si", 0.3336, 0.9996, 0.5445], ["Si", 0.1681, 0.1667, 0.5433], ["Si", 0.3335, 0.5008, 0.5439], ["Si", 0.4985, 0.8323, 0.5445], ["Si", 0.5005, 0.3334, 0.545], ["Si", 0.6653, 0.6653, 0.5444], ["Si", 0.8321, 1.0, 0.5432], ["Si", 0.6672, 0.1672, 0.5445], ["Si", 0.8327, 0.4998, 0.5442], ["Si", 0.9998, 0.8322, 0.5427], ["Si", 0.9996, 0.3342, 0.5446], ["C", 0.1667, 0.5, 0.5304], ["C", 0.3333, 0.8333, 0.5304], ["C", 0.1667, 1.0, 0.5304], ["C", 0.3333, 0.3333, 0.5304], ["C", 0.5, 0.6667, 0.5304], ["C", 0.5, 0.1667, 0.5304], ["C", 0.6667, 0.5, 0.5304], ["C", 0.8333, 0.8333, 0.5304], ["C", 0.6667, 1.0, 0.5304], ["C", 0.8333, 0.3333, 0.5304], ["C", 0.0, 0.6667, 0.5304], ["C", 0.0, 0.1667, 0.5304], ["Si", 0.1667, 0.5, 0.489], ["Si", 0.3333, 0.8333, 0.489], ["Si", 0.1667, 1.0, 0.489], ["Si", 0.3333, 0.3333, 0.489], ["Si", 0.5, 0.6667, 0.489], ["Si", 0.5, 0.1667, 0.489], ["Si", 0.6667, 0.5, 0.489], ["Si", 0.8333, 0.8333, 0.489], ["Si", 0.6667, 1.0, 0.489], ["Si", 0.8333, 0.3333, 0.489], ["Si", 0.0, 0.6667, 0.489], ["Si", 0.0, 0.1667, 0.489], ["C", 0.1667, 0.6667, 0.4752], ["C", 0.3333, 0.0, 0.4752], ["C", 0.1667, 0.1667, 0.4752], ["C", 0.3333, 0.5, 0.4752], ["C", 0.5, 0.8333, 0.4752], ["C", 0.5, 0.3333, 0.4752], ["C", 0.6667, 0.6667, 0.4752], ["C", 0.8333, 0.0, 0.4752], ["C", 0.6667, 0.1667, 0.4752], ["C", 0.8333, 0.5, 0.4752], ["C", 0.0, 0.8333, 0.4752], ["C", 0.0, 0.3333, 0.4752], ["Si", 0.1667, 0.6667, 0.4339], ["Si", 0.3333, 0.0, 0.4339], ["Si", 0.1667, 0.1667, 0.4339], ["Si", 0.3333, 0.5, 0.4339], ["Si", 0.5, 0.8333, 0.4339], ["Si", 0.5, 0.3333, 0.4339], ["Si", 0.6667, 0.6667, 0.4339], ["Si", 0.8333, 0.0, 0.4339], ["Si", 0.6667, 0.1667, 0.4339], ["Si", 0.8333, 0.5, 0.4339], ["Si", 0.0, 0.8333, 0.4339], ["Si", 0.0, 0.3333, 0.4339], ["C", 1.0, 0.5, 0.4203], ["C", 0.1667, 0.8333, 0.4203], ["C", 0.0, 0.0, 0.4203], ["C", 0.1667, 0.3333, 0.4203], ["C", 0.3333, 0.6667, 0.4203], ["C", 0.3333, 0.1667, 0.4203], ["C", 0.5, 0.5, 0.4203], ["C", 0.6667, 0.8333, 0.4203], ["C", 0.5, 1.0, 0.4203], ["C", 0.6667, 0.3333, 0.4203], ["C", 0.8333, 0.6667, 0.4203], ["C", 0.8333, 0.1667, 0.4203], ["Si", 1.0, 0.5, 0.3789], ["Si", 0.1667, 0.8333, 0.3789], ["Si", 0.0, 0.0, 0.3789], ["Si", 0.1667, 0.3333, 0.3789], ["Si", 0.3333, 0.6667, 0.3789], ["Si", 0.3333, 0.1667, 0.3789], ["Si", 0.5, 0.5, 0.3789], ["Si", 0.6667, 0.8333, 0.3789], ["Si", 0.5, 1.0, 0.3789], ["Si", 0.6667, 0.3333, 0.3789], ["Si", 0.8333, 0.6667, 0.3789], ["Si", 0.8333, 0.1667, 0.3789], ["C", 0.1667, 0.6667, 0.3651], ["C", 0.3333, 0.0, 0.3651], ["C", 0.1667, 0.1667, 0.3651], ["C", 0.3333, 0.5, 0.3651], ["C", 0.5, 0.8333, 0.3651], ["C", 0.5, 0.3333, 0.3651], ["C", 0.6667, 0.6667, 0.3651], ["C", 0.8333, 0.0, 0.3651], ["C", 0.6667, 0.1667, 0.3651], ["C", 0.8333, 0.5, 0.3651], ["C", 0.0, 0.8333, 0.3651], ["C", 0.0, 0.3333, 0.3651], ["H", 0.1667, 0.6667, 0.3417], ["H", 0.3333, 0.0, 0.3417], ["H", 0.1667, 0.1667, 0.3417], ["H", 0.3333, 0.5, 0.3417], ["H", 0.5, 0.8333, 0.3417], ["H", 0.5, 0.3333, 0.3417], ["H", 0.6667, 0.6667, 0.3417], ["H", 0.8333, 0.0, 0.3417], ["H", 0.6667, 0.1667, 0.3417], ["H", 0.8333, 0.5, 0.3417], ["H", 0.0, 0.8333, 0.3417], ["H", 0.0, 0.3333, 0.3417], ["Si", 0.9981, 0.5013, 0.0009], ["Si", 0.1681, 0.8338, 0.0098], ["Si", 0.0035, 0.0044, 0.999], ["Si", 0.1664, 0.3366, 0.9989], ["Si", 0.3348, 0.6695, 0.9992], ["Si", 0.337, 0.1678, 0.9992], ["Si", 0.4987, 0.4978, 0.9976], ["Si", 0.6682, 0.8355, 0.9975], ["Si", 0.4989, 0.9985, 0.0012], ["Si", 0.6674, 0.3321, 0.0], ["Si", 0.8296, 0.6614, 0.9996], ["Si", 0.8354, 0.1687, 0.0011], ["C", 0.1668, 0.6663, 0.0146], ["C", 0.3339, 0.0017, 0.0152], ["C", 0.1701, 0.1701, 0.0126], ["C", 0.3338, 0.5015, 0.0125], ["C", 0.5016, 0.8337, 0.0135], ["C", 0.5009, 0.3336, 0.0135], ["C", 0.6657, 0.667, 0.0123], ["C", 0.8352, 0.0002, 0.0131], ["C", 0.6664, 0.1653, 0.0142], ["C", 0.8323, 0.4991, 0.0143], ["C", 0.9989, 0.8332, 0.0134], ["C", 0.0017, 0.3362, 0.0146], ["Si", 0.1668, 0.6655, 0.0561], ["Si", 0.3341, 0.0012, 0.0564], ["Si", 0.1676, 0.1683, 0.0543], ["Si", 0.3339, 0.5001, 0.0541], ["Si", 0.5013, 0.8331, 0.0546], ["Si", 0.4999, 0.3339, 0.0545], ["Si", 0.6655, 0.666, 0.0539], ["Si", 0.8334, 0.9999, 0.0544], ["Si", 0.667, 0.1663, 0.055], ["Si", 0.832, 0.4989, 0.0551], ["Si", 0.9988, 0.8333, 0.0558], ["Si", 0.0002, 0.3337, 0.0552], ["C", 0.1667, 0.5, 0.0687], ["C", 0.3333, 0.8333, 0.0687], ["C", 0.1667, 1.0, 0.0687], ["C", 0.3333, 0.3333, 0.0687], ["C", 0.5, 0.6667, 0.0687], ["C", 0.5, 0.1667, 0.0687], ["C", 0.6667, 0.5, 0.0687], ["C", 0.8333, 0.8333, 0.0687], ["C", 0.6667, 1.0, 0.0687], ["C", 0.8333, 0.3333, 0.0687], ["C", 0.0, 0.6667, 0.0687], ["C", 0.0, 0.1667, 0.0687], ["Si", 0.1667, 0.5, 0.1101], ["Si", 0.3333, 0.8333, 0.1101], ["Si", 0.1667, 1.0, 0.1101], ["Si", 0.3333, 0.3333, 0.1101], ["Si", 0.5, 0.6667, 0.1101], ["Si", 0.5, 0.1667, 0.1101], ["Si", 0.6667, 0.5, 0.1101], ["Si", 0.8333, 0.8333, 0.1101], ["Si", 0.6667, 1.0, 0.1101], ["Si", 0.8333, 0.3333, 0.1101], ["Si", 0.0, 0.6667, 0.1101], ["Si", 0.0, 0.1667, 0.1101], ["C", 0.1667, 0.6667, 0.1239], ["C", 0.3333, 0.0, 0.1239], ["C", 0.1667, 0.1667, 0.1239], ["C", 0.3333, 0.5, 0.1239], ["C", 0.5, 0.8333, 0.1239], ["C", 0.5, 0.3333, 0.1239], ["C", 0.6667, 0.6667, 0.1239], ["C", 0.8333, 0.0, 0.1239], ["C", 0.6667, 0.1667, 0.1239], ["C", 0.8333, 0.5, 0.1239], ["C", 0.0, 0.8333, 0.1239], ["C", 0.0, 0.3333, 0.1239], ["Si", 0.1667, 0.6667, 0.1651], ["Si", 0.3333, 0.0, 0.1651], ["Si", 0.1667, 0.1667, 0.1651], ["Si", 0.3333, 0.5, 0.1651], ["Si", 0.5, 0.8333, 0.1651], ["Si", 0.5, 0.3333, 0.1651], ["Si", 0.6667, 0.6667, 0.1651], ["Si", 0.8333, 0.0, 0.1651], ["Si", 0.6667, 0.1667, 0.1651], ["Si", 0.8333, 0.5, 0.1651], ["Si", 0.0, 0.8333, 0.1651], ["Si", 0.0, 0.3333, 0.1651], ["C", 1.0, 0.5, 0.1788], ["C", 0.1667, 0.8333, 0.1788], ["C", 0.0, 0.0, 0.1788], ["C", 0.1667, 0.3333, 0.1788], ["C", 0.3333, 0.6667, 0.1788], ["C", 0.3333, 0.1667, 0.1788], ["C", 0.5, 0.5, 0.1788], ["C", 0.6667, 0.8333, 0.1788], ["C", 0.5, 1.0, 0.1788], ["C", 0.6667, 0.3333, 0.1788], ["C", 0.8333, 0.6667, 0.1788], ["C", 0.8333, 0.1667, 0.1788], ["Si", 1.0, 0.5, 0.2202], ["Si", 0.1667, 0.8333, 0.2202], ["Si", 0.0, 0.0, 0.2202], ["Si", 0.1667, 0.3333, 0.2202], ["Si", 0.3333, 0.6667, 0.2202], ["Si", 0.3333, 0.1667, 0.2202], ["Si", 0.5, 0.5, 0.2202], ["Si", 0.6667, 0.8333, 0.2202], ["Si", 0.5, 1.0, 0.2202], ["Si", 0.6667, 0.3333, 0.2202], ["Si", 0.8333, 0.6667, 0.2202], ["Si", 0.8333, 0.1667, 0.2202], ["C", 0.1667, 0.6667, 0.2339], ["C", 0.3333, 0.0, 0.2339], ["C", 0.1667, 0.1667, 0.2339], ["C", 0.3333, 0.5, 0.2339], ["C", 0.5, 0.8333, 0.2339], ["C", 0.5, 0.3333, 0.2339], ["C", 0.6667, 0.6667, 0.2339], ["C", 0.8333, 0.0, 0.2339], ["C", 0.6667, 0.1667, 0.2339], ["C", 0.8333, 0.5, 0.2339], ["C", 0.0, 0.8333, 0.2339], ["C", 0.0, 0.3333, 0.2339], ["H", 0.1667, 0.6667, 0.2573], ["H", 0.3333, 0.0, 0.2573], ["H", 0.1667, 0.1667, 0.2573], ["H", 0.3333, 0.5, 0.2573], ["H", 0.5, 0.8333, 0.2573], ["H", 0.5, 0.3333, 0.2573], ["H", 0.6667, 0.6667, 0.2573], ["H", 0.8333, 0.0, 0.2573], ["H", 0.6667, 0.1667, 0.2573], ["H", 0.8333, 0.5, 0.2573], ["H", 0.0, 0.8333, 0.2573], ["H", 0.0, 0.3333, 0.2573], ["O", 0.1995, 0.9245, 0.901], ["O", 0.6405, 0.0974, 0.7512], ["La", 0.4526, 0.1522, 0.7362], ["O", 0.461, 0.5075, 0.8945], ["La", 0.2608, 0.2091, 0.8069], ["O", 0.1424, 0.5281, 0.7297], ["O", 0.6662, 0.3224, 0.9647], ["O", 0.1081, 0.7211, 0.6847], ["O", 0.5781, 0.4308, 0.7137], ["O", 0.0937, 0.4367, 0.787], ["O", 0.2298, 0.0231, 0.8384], ["Al", 0.0863, 0.5676, 0.764], ["O", 0.1668, 0.9513, 0.7785], ["N", 0.7965, 0.4899, 0.8202], ["La", 0.9548, 0.2598, 0.8186], ["La", 0.3921, 0.4748, 0.73], ["O", 0.8456, 0.6842, 0.6337], ["La", 0.7382, 0.2433, 0.885], ["O", 0.4827, 0.509, 0.6357], ["Al", 0.2797, 0.5606, 0.8043], ["O", 0.828, 0.5815, 0.6828], ["O", 0.4973, 0.2492, 0.8324], ["Al", 0.0349, 0.3812, 0.7067], ["N", 0.9469, 0.6211, 0.7604], ["O", 0.8774, 0.9117, 0.6872], ["O", 0.3491, 0.1591, 0.6365], ["Al", 0.8438, 0.3295, 0.6519], ["O", 0.4127, 0.563, 0.7802], ["O", 0.4255, 0.997, 0.7961], ["Al", 0.538, 0.1686, 0.944], ["O", 0.7034, 0.646, 0.7847], ["Al", 0.7734, 0.5233, 0.7794], ["La", 0.9408, 0.8497, 0.7968], ["Al", 0.5873, 0.7094, 0.7733], ["O", 0.5954, 0.7267, 0.7349], ["O", 0.0055, 0.5053, 0.9654], ["La", 0.749, 0.9835, 0.727], ["Al", 0.2752, 0.8705, 0.7738], ["O", 0.5262, 0.2771, 0.9153], ["La", 0.229, 0.4958, 0.8741], ["O", 0.5129, 0.0139, 0.6357], ["La", 0.6757, 0.5444, 0.9247], ["O", 0.0116, 0.0759, 0.8202], ["O", 0.8862, 0.8172, 0.912], ["La", 0.3108, 0.2821, 0.9251], ["O", 0.3503, 0.1533, 0.9638], ["O", 0.2831, 0.7118, 0.8965], ["O", 0.8548, 0.1874, 0.9659], ["Al", 0.5108, 0.1775, 0.6521], ["O", 0.3252, 0.6823, 0.9644], ["O", 0.1957, 0.3293, 0.6323], ["O", 0.1014, 0.1461, 0.9001], ["La", 0.6081, 0.883, 0.8437], ["Al", 0.922, 0.5499, 0.8522], ["Al", 0.6586, 0.2986, 0.8117], ["O", 0.6156, 0.0844, 0.9212], ["O", 0.5616, 0.2056, 0.6886], ["Al", 0.2431, 0.8278, 0.8753], ["O", 0.7705, 0.0283, 0.8789], ["O", 0.478, 0.0016, 0.9662], ["O", 0.1303, 0.8135, 0.6336], ["La", 0.8698, 0.0414, 0.9252], ["O", 0.9981, 0.2068, 0.7201], ["O", 0.4229, 0.591, 0.6851], ["Al", 0.6634, 0.9923, 0.6516], ["O", 0.0718, 0.7258, 0.8568], ["La", 0.4755, 0.83, 0.9303], ["O", 0.9476, 0.9735, 0.7526], ["Al", 0.0968, 0.1305, 0.7378], ["O", 0.2398, 0.6995, 0.7859], ["O", 0.8629, 0.3535, 0.6908], ["O", 0.7671, 0.7751, 0.8436], ["La", 0.0689, 0.1269, 0.6699], ["Al", 0.4056, 0.053, 0.8332], ["La", 0.3332, 0.764, 0.6956], ["O", 0.1785, 0.0884, 0.7083], ["O", 0.6674, 0.8463, 0.6338], ["Al", 0.6057, 0.0343, 0.7867], ["O", 0.6679, 0.8464, 0.9619], ["Al", 0.3118, 0.4916, 0.6545], ["O", 0.1498, 0.3369, 0.9628], ["La", 0.0618, 0.8289, 0.9397], ["O", 0.9813, 0.5014, 0.6358], ["O", 0.4928, 0.4857, 0.9623], ["La", 0.6151, 0.5378, 0.8452], ["La", 0.0351, 0.8099, 0.7225], ["O", 0.9807, 0.4205, 0.857], ["O", 0.954, 0.3109, 0.9138], ["O", 0.6002, 0.9277, 0.6857], ["La", 0.0191, 0.9484, 0.8679], ["O", 0.3121, 0.64, 0.6351], ["N", 0.691, 0.146, 0.8195], ["La", 0.6744, 0.685, 0.6745], ["O", 0.8398, 0.659, 0.9645], ["O", 0.2277, 0.3894, 0.8288], ["Al", 0.7065, 0.4014, 0.6943], ["O", 0.2557, 0.2494, 0.7565], ["O", 0.1583, 0.3901, 0.6803], ["Al", 0.9962, 0.3523, 0.9498], ["O", 0.7805, 0.5054, 0.88], ["N", 0.305, 0.8917, 0.7339], ["O", 0.6339, 0.8811, 0.7886], ["N", 0.833, 0.1586, 0.6387], ["O", 0.6224, 0.3397, 0.7758], ["N", 0.6787, 0.3284, 0.6377], ["Al", 0.9835, 0.6652, 0.6556], ["O", 0.3863, 0.6602, 0.8368], ["O", 0.0152, 0.9999, 0.9638], ["O", 0.4201, 0.9444, 0.8597]]}, "definitions": "The barrier for holes is the channel's valence edge less the insulator's, and that for electrons is the insulator's conduction edge less the channel's. By our own rule, the glass's valence edge passes over one filled level for every 20 anions, which in oxides usually puts it 0.2 to 0.7 eV under the highest, and with nitrogen can put it further. Its conduction edge passes over up to as many empty levels that are spread over fewer than ten atoms.", "run_times": ["r²SCAN and HSE06 on the channel's crystal (8 atoms): 8 s on 16 vCPUs (Intel Xeon).", "melt, quench and vibrations of the glass with PET-MAD, 6 runs (107 atoms): 2,384 to 3,358 s each on 4 vCPUs (AMD EPYC).", "r²SCAN relaxation of the glass in the DFT code, 6 runs (107 atoms): 308 to 1,019 s each on 16 vCPUs (AMD EPYC, Intel Xeon).", "levels of the glass in the DFT code, once with HSE06 and twice with dielectric-dependent PBE0, 6 runs (107 atoms): 234 to 487 s each on 16 vCPUs (AMD EPYC, Intel Xeon).", "melt and quench of the insulator on the channel with PET-MAD, 10 runs (277 atoms): 1,356 to 2,266 s each on 16 vCPUs (AMD EPYC).", "r²SCAN relaxation of the stack in the DFT code, 10 runs (373 atoms): 287 to 717 s each on 16 vCPUs (AMD EPYC, Intel Xeon)."]}